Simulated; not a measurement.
{"formula": "LiAlB2O5", "space_group": "C2/c", "property": "relaxed structure and formation energy", "method": {"name": "r²SCAN", "program": "dft", "known_error": "On oxides and halides in our tests, it missed measured formation enthalpies by 0.07 eV per atom and volumes by 1% on average. Its competing phases and elements may have used one too. Put on one zero, their energies agreed within 0.13 meV per atom in nine of ten, but about one magnetic run in fifty ended in another state."}, "notes": ["A learned potential took the relaxation's first steps, and DFT finished it. No distortion of lower symmetry was looked for, except any that an order of spins or orbitals brings, so the crystal may be unstable against one.", "The hull is built from a list of measured and predicted phases of these elements, in the same method. Most of those were relaxed by a learned potential and then loosely by DFT, which in a few left the potential's cell as it was.", "A label such as Li1 counts that element's sites, in the structure's order.", "The formation energy is relative to bcc Li, fcc Al, α-rhombohedral B and O₂ molecules.", "Our list of phases has no other structure of this formula, so none was compared.", "The gap in r²SCAN is typically 20 to 30% too narrow, by our tests."], "structure": {"cell": {"a": 9.903, "b": 10.067, "c": 9.334, "beta": 120.03}, "sites": [["Li", "4e", 0, 0.1201, 0.25], ["Li", "4e", 0, 0.6634, 0.25], ["Al", "8f", 0.1956, 0.3472, 0.1515], ["B", "8f", 0.0671, 0.1695, 0.5274], ["B", "8f", 0.2316, 0.4923, 0.9056], ["O", "8f", 0.0576, 0.2219, 0.1085], ["O", "8f", 0.1194, 0.2051, 0.686], ["O", "8f", 0.1409, 0.0707, 0.4827], ["O", "8f", 0.1569, 0.4832, 0.242], ["O", "8f", 0.1863, 0.3905, 0.9669]], "relaxed_in": "r²SCAN", "before_relaxation": {"source": "a calculated one from the Materials Project", "space_group": "C2/c", "cell": {"a": 10.069, "b": 10.195, "c": 9.469, "beta": 120.28}, "sites": [["Li", "4e", 0, 0.1233, 0.25], ["Li", "4e", 0, 0.6603, 0.25], ["Al", "8f", 0.1952, 0.3487, 0.1521], ["B", "8f", 0.0682, 0.1718, 0.5286], ["B", "8f", 0.2329, 0.495, 0.9083], ["O", "8f", 0.0563, 0.2247, 0.1057], ["O", "8f", 0.1214, 0.2064, 0.6869], ["O", "8f", 0.1402, 0.0739, 0.4823], ["O", "8f", 0.1578, 0.4826, 0.245], ["O", "8f", 0.188, 0.3948, 0.9705]]}}, "values": {"formation_energy_eV_per_atom": -2.776, "energy_above_hull_meV_per_atom": 18, "cohesive_energy_eV_per_atom": 6.3, "band_gap_eV": 6.04, "gap_is_direct": false, "least_direct_gap_eV": 6.07, "density_g_per_cm3": 2.23, "volume_Å3_per_atom": 11.19, "magnetic_order": "none", "dimensions_of_bonding": 3, "is_polar": false, "nearest_neighbours_Å": {"B–O": 1.35, "Al–O": 1.73, "Li–O": 1.97}, "neighbours": {"Li1": "4 O at 1.97 Å [LiO₄, with angles of 71, 117, 126 and 151°]", "Li2": "6 O (2 at 2.01, 2 at 2.05 and 2 at 2.41 Å) [LiO₆ octahedron, uneven bonds, angles 63 to 105°]", "Al": "4 O (1 at 1.73, 2 at 1.75 and 1 at 1.78 Å) [AlO₄ tetrahedron, angles 102 to 116°]", "B1 and B2": "3 O at 1.35 to 1.41 Å", "O1, O2 and O5": "1 B at 1.35 to 1.36 Å, 1 Al at 1.73 to 1.78 Å (B–O–Al 122 to 138°) and 1 Li at 1.97 to 2.05 Å", "O3": "2 B at 1.41 Å (125° apart) and 1 Li at 1.97 Å", "O4": "1 B at 1.35 Å, 1 Al at 1.75 Å (B–O–Al 124°) and 1 Li at 2.41 Å"}, "shortest_distances_of_other_pairs_Å": {"Li–B": 2.38, "Li–Al": 3.25}, "lowest_mixture_of_other_formulas": [{"formula": "Li3B7O12", "space_group": "P-1", "share_of_atoms": 0.674, "formation_energy_eV_per_atom": -2.594, "structure_is_from": "the Materials Project"}, {"formula": "LiAl5O8", "space_group": "P4_332", "share_of_atoms": 0.268, "formation_energy_eV_per_atom": -3.235, "structure_is_from": "the Materials Project"}, {"formula": "Al8O5(BO4)(BO3)3", "space_group": "C2/m", "share_of_atoms": 0.058, "formation_energy_eV_per_atom": -3.087}], "energy_above_that_mixture_meV_per_atom": 18}, "measured": ["Measured: density 2.229 g/cm³ (X-ray density, powder XRD)."], "notes_on_the_results": {"notes": ["Through its 4 O, Li1 shares edges with 2 B, and corners with 2 Al and 2 B. Through its 6 O, Li2 shares edges with 2 B, and corners with 6 Al and 2 B. Through its 4 O, Al shares corners with 4 Li and 4 B. Through its 3 O, each B shares an edge with 1 Li, and corners with 1 Li, 2 Al and 1 B (B–O–B 125°).", "The relaxed crystal is itself among the listed phases, one from the Materials Project, and the Materials Project or the COD lists a sample in its space group.", "No moments survive from a start with parallel spins.", "The band gap is indirect, from a point near k = (0.45, 0, −0.15) to Γ. At their nearest, the two edges' k-points lie 0.29 Å⁻¹ apart. The least direct gap lies at Γ. Here k is in the reciprocal axes of the conventional cell."]}, "run_times": {"relaxation_and_ground_state": ["The learned potential PET-MAD, first guess at the structure, which DFT may not use (36 atoms): 19 s on 4 vCPUs (AMD EPYC).", "r²SCAN single point, 2 runs (36 atoms): 9 s (100 k-points) and 12 s (32 k-points, spin-polarised) on 16 vCPUs (AMD EPYC).", "r²SCAN relaxation (36 atoms, 32 k-points, 6 steps): 11 s on 16 vCPUs (AMD EPYC).", "r²SCAN single point with band energies, 2 runs (36 atoms, 32 k-points): 9 s (bands at 15 k-points) and 15 s (bands at 81 k-points) on 16 vCPUs (AMD EPYC).", "Together these used 16 vCPU-minutes."]}}